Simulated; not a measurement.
{"formula": "Y2(CN2)NCl", "space_group": "Cmmm", "property": "relaxed structure and formation energy", "method": {"name": "r²SCAN", "program": "dft", "known_error": "On compounds other than oxides and halides in our tests, it missed measured formation enthalpies by 0.06 eV per atom and volumes by 1.6% on average. Its competing phases and elements may have used any of our builds. Put on one zero, their energies agreed within 0.13 meV per atom in nine of ten, but about one magnetic run in fifty ended in another state."}, "notes": ["A learned potential took the relaxation's first steps, and DFT finished it. No distortion of lower symmetry was looked for, except any that an order of spins or orbitals brings, so the crystal may be unstable against one.", "The hull is built from a list of measured and predicted phases of these elements, in the same method. Most of those were relaxed by a learned potential and then loosely by DFT, which in a few left the potential's cell as it was.", "In our tests the cohesive energies of 22 transition metals missed by 0.4 eV per atom on average, and a compound carries its elements' errors in proportion.", "A label such as Y1 counts that element's sites, in the structure's order.", "The formation energy is relative to hcp Y (ferromagnetic in r²SCAN, unlike the real metal; the moments lower that metal by about 40 meV per Y atom), graphite, N₂ molecules and Cl₂ molecules.", "Our list of phases has no other structure of this formula, so none was compared.", "The gap in r²SCAN is typically 20 to 30% too narrow, by our tests."], "structure": {"cell": {"a": 9.128, "b": 13.002, "c": 3.692}, "sites": [["Y", "4g", 0.2153, 0, 0], ["Y", "4j", 0, 0.3676, 0.5], ["C", "4e", 0.25, 0.25, 0], ["N", "4h", 0.3437, 0, 0.5], ["N", "8p", 0.1683, 0.3245, 0], ["Cl", "4j", 0, 0.1224, 0.5]], "relaxed_in": "r²SCAN", "before_relaxation": {"source": "a calculated one, made by putting other elements into a structure from the Materials Project or the Crystallography Open Database and relaxing it with the learned potential PET-OMat", "space_group": "Cmmm", "cell": {"a": 9.201, "b": 13.112, "c": 3.694}, "sites": [["Y", "4g", 0.2159, 0, 0], ["Y", "4j", 0, 0.3688, 0.5], ["C", "4e", 0.25, 0.25, 0], ["N", "4h", 0.3447, 0, 0.5], ["N", "8p", 0.1679, 0.3243, 0], ["Cl", "4j", 0, 0.1204, 0.5]]}}, "values": {"formation_energy_eV_per_atom": -1.581, "energy_above_hull_meV_per_atom": 0, "cohesive_energy_eV_per_atom": 6.08, "band_gap_eV": 2.27, "gap_is_direct": false, "least_direct_gap_eV": 2.98, "density_g_per_cm3": 4.05, "volume_Å3_per_atom": 15.65, "magnetic_order": "none", "dimensions_of_bonding": 3, "is_polar": false, "nearest_neighbours_Å": {"C–N": 1.22, "Y–N": 2.19, "Y–Cl": 3.13}, "neighbours": {"Y1": "4 N (2 at 2.19 and 2 at 2.52 Å, the nearest two 115° apart) and 4 Cl at 3.13 Å", "Y2": "6 N (2 at 2.24 and 4 at 2.47 Å) and 1 Cl at 3.19 Å", "C": "2 N at 1.22 Å (180° apart)", "N1": "4 Y (2 at 2.19 and 2 at 2.24 Å)", "N2": "1 C at 1.22 Å and 3 Y (2 at 2.47 and 1 at 2.52 Å)", "Cl": "5 Y (4 at 3.13 and 1 at 3.19 Å)"}, "shortest_distances_of_other_pairs_Å": {"Y–C": 3.27, "Y–Y": 3.44}, "lowest_mixture_of_other_formulas": [{"formula": "Y2(CN2)3", "space_group": "C2/m", "share_of_atoms": 0.524, "formation_energy_eV_per_atom": -0.935, "structure_is_by_analogy": true}, {"formula": "Y2NCl3", "space_group": "Pbcn", "share_of_atoms": 0.286, "formation_energy_eV_per_atom": -2.461, "structure_is_by_analogy": true}, {"formula": "YN", "space_group": "Fm-3m", "share_of_atoms": 0.191, "formation_energy_eV_per_atom": -1.959, "structure_is_from": "the Materials Project"}], "energy_above_that_mixture_meV_per_atom": -15}, "notes_on_the_results": {"notes": ["Through its 4 N and 4 Cl, Y1 shares faces with 3 Y, edges with 6 Y, and corners with 4 Y. Through its 6 N and 1 Cl, Y2 shares edges with 7 Y, and corners with 4 Y. That count leaves out C.", "The relaxed crystal is itself among the listed phases, one built by analogy with a form of Ce₂CN₃Cl.", "No moments survive from a start with parallel spins.", "The band gap is indirect, from the zone-boundary point k = (0, 0, 0.5) to the zone-boundary point k = (0, 1, 0). The least direct gap lies at the zone-boundary point k = (0, 1, 0). Here k is in the reciprocal axes of the conventional cell."]}, "run_times": {"relaxation_and_ground_state": ["The learned potential PET-MAD, first guess at the structure, which DFT may not use (14 atoms): 12 s on 4 vCPUs (AMD EPYC).", "r²SCAN single point, 2 runs (14 atoms): 13 s (168 k-points) and 17 s (40 k-points, spin-polarised) on 4 vCPUs (Intel Xeon).", "r²SCAN relaxation (14 atoms, 40 k-points, 6 steps): 14 s on 4 vCPUs (Intel Xeon).", "r²SCAN single point with band energies (14 atoms, 40 k-points, bands at 73 k-points): 11 s on 16 vCPUs (Intel Xeon).", "r²SCAN single point with band energies (14 atoms, 40 k-points, bands at 8 k-points): 11 s on 4 vCPUs (Intel Xeon).", "Together these used 7.4 vCPU-minutes."]}}